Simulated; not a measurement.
{"title": "Ta dissolved in Ti₅Si₃", "series": ["Guests in Ti₅Si₃, between the sites", "Guests in Ti₅Si₃, on the Si site", "Guests in Ti₅Si₃, on the Ti site", "Ta in silicides, between the sites", "Ta in silicides, on a metal's site", "Ta in silicides, on a non-metal's site"], "method": "Plane-wave PAW DFT in our DFT code, in a neutral periodic cell of the ideal crystal, of fixed size, at 0 K, with no zero-point energy or spin–orbit coupling. The learned potential PET-OMat-S 1.0 proposed starting structures, and gives none of the values. r²SCAN relaxed them with quicker settings: a 2×2×2 k-mesh, a smearing of 0.2 eV, coarser grids, larger cores for a host's late metals, and plane waves that fade out around 390 eV. r²SCAN's energies are single points at those structures, on a 5×5×5 mesh (interpolated from a coarser one) with that cutoff at 390 eV and a search for lower electronic and magnetic states, and are extrapolated from a smearing of 0.1 eV to none. PBEsol, RPBE and optB86b-vdW gave single points on the coarse mesh, with spin only where r²SCAN has moments and with those structures stretched to each one's own lattice, and take r²SCAN's correction for the mesh. Tantalum has 13 valence electrons.", "definitions": "A solution energy is that of putting one guest atom in the crystal, and is positive where that costs energy. The guest comes from body-centred cubic Ta. A removed host atom goes to a reservoir at either of two limits. Each is where the host meets that pure element (hexagonal close-packed Ti; diamond-cubic Si) or, if that comes first, where the other element's vacancies cost nothing. Each method has its own limits, which are named as in r²SCAN. These are outer bounds, which ignore antisites, the host's other compounds and any that the guest would form. A relaxation volume is by how much the defect would swell the crystal at a fixed shape (which the bulk modulus also assumes), from the cell's pressure. The strain energy is roughly what that swelling would take off the solution energy, and hasn't been taken off. A route's highest saddle includes the making of any vacancy, and so is its activation energy in equilibrium, along its easiest direction. Routes and sites that aren't listed aren't compared, and may be lower.", "known_errors": "These solution energies haven't been checked against measurements. Interstitials' barriers in compounds haven't been checked against measurements. In compounds, activation energies were on average 51% off the measured ones, and 9 of 10 were too high. That misses our mark for the values. In tests, a final mesh 1.6 times as dense moved 9 solution energies by 0.03 eV on average (0.9% of their size, and 0.06 eV at most). Cells of twice the size moved 15 solution energies by 0.05 eV on average (1.4% of their size, and 0.19 eV at most). VASP in our DFT code's place moved 9 solution energies by 0.01 eV on average (0.3% of their size, and 0.03 eV at most).", "host": {"name": "Ti₅Si₃", "structure": "Mn₅Si₃ type", "space_group": "P6_3/mcm (193)", "r²SCAN lattice constants, Å": [7.444, 7.444, 5.113], "r²SCAN bulk modulus, GPa": 148, "supercell": "144 sites, at least 12.89 Å from their images", "formation energy, eV per atom": {"r²SCAN": -0.81, "PBEsol": -0.84, "RPBE": -0.75, "optB86b-vdW": -0.78}, "r²SCAN chemical potentials, in eV from the pure elements'": {"Ti-rich": {"Ti": 0.0, "Si": -2.17}, "Si-rich": {"Ti": -1.3, "Si": 0.0}}}, "sites": {"on the Ti site": {"solution energy, eV": {"against pure Ti": {"r²SCAN": 0.3, "PBEsol": 0.3, "RPBE": 0.3, "optB86b-vdW": 0.33}, "Ti-rich": {"r²SCAN": 0.3, "PBEsol": 0.3, "RPBE": 0.3, "optB86b-vdW": 0.33}, "Si-rich": {"r²SCAN": -1.01, "PBEsol": -1.04, "RPBE": -0.9, "optB86b-vdW": -0.91}}, "agreement": "r²SCAN, PBEsol, RPBE and optB86b-vdW put its value against pure Ti from 0.30 to 0.33 eV, a spread of 10% of r²SCAN's value.", "in r²SCAN": {"guest's nearest atoms' distances, Å": {"Si": [2.58, 2.58, 2.67, 2.76, 2.76], "Ti": [3.12, 3.12, 3.12, 3.12, 3.15, 3.15, 3.16, 3.16, 3.22, 3.22]}, "guest's moment, μB": 0.0, "relaxation volume, Å³": -0.1, "those distances in the perfect crystal, Å": {"Si": [2.56, 2.56, 2.66, 2.77, 2.77], "Ti": [3.12, 3.12, 3.12, 3.12, 3.16, 3.16, 3.16, 3.16, 3.23, 3.23]}, "guest's distance from the site, Å": 0.01, "largest move of a host atom, Å": 0.03, "strain energy of the fixed cell, eV": 0.0, "atoms around the guest (x y z from it, Å)": "Si -2.41 -0.93 0.00; Si 2.01 1.62 0.00; Si 1.34 -2.32 0.00; Si 0.54 -0.93 -2.55; Si 0.53 -0.92 2.55; Ti -0.93 -2.69 1.28; Ti 2.80 -0.54 -1.27; Ti -0.93 -2.69 -1.27; Ti 2.79 -0.54 1.28; Ti -1.86 -0.01 2.55; Ti -1.86 -0.01 -2.55; Ti 0.94 1.61 -2.55; Ti 0.94 1.61 2.55; Ti -2.79 1.60 0.00; Ti 0.01 3.22 0.00", "each Wyckoff site's energy over the lowest, with the quicker settings, eV": [["4d", 0.05], ["6g", 0.0]]}}, "on the Si site": {"solution energy, eV": {"against pure Si": {"r²SCAN": 3.71, "PBEsol": 3.69, "RPBE": 3.46, "optB86b-vdW": 3.47}, "Ti-rich": {"r²SCAN": 1.54, "PBEsol": 1.45, "RPBE": 1.46, "optB86b-vdW": 1.4}, "Si-rich": {"r²SCAN": 3.71, "PBEsol": 3.69, "RPBE": 3.46, "optB86b-vdW": 3.47}}, "agreement": "r²SCAN, PBEsol, RPBE and optB86b-vdW put its value against pure Si from 3.46 to 3.71 eV, a spread of 7% of r²SCAN's value.", "in r²SCAN": {"guest's nearest atoms' distances, Å": {"Ti": [2.63, 2.63, 2.63, 2.63, 2.69, 2.69, 2.73, 2.89, 2.89], "Si": [2.81, 2.81]}, "guest's moment, μB": 0.0, "relaxation volume, Å³": 8.0, "those distances in the perfect crystal, Å": {"Ti": [2.56, 2.56, 2.63, 2.63, 2.63, 2.63, 2.66, 2.77, 2.77], "Si": [3.02, 3.02]}, "guest's distance from the site, Å": 0.17, "largest move of a host atom, Å": 0.24, "strain energy of the fixed cell, eV": 0.01, "atoms around the guest (x y z from it, Å)": "Ti -2.23 -0.55 -1.29; Ti 1.59 1.65 1.29; Ti 1.59 1.65 -1.29; Ti -2.23 -0.55 1.29; Ti 2.45 -1.10 0.00; Ti -0.27 -2.67 0.00; Ti -1.37 2.36 0.00; Si -0.71 1.23 2.42; Si -0.71 1.23 -2.42; Ti 0.63 -1.09 2.61; Ti 0.63 -1.09 -2.61"}}, "added, as an interstitial": {"solution energy, eV": {"r²SCAN": 3.05, "PBEsol": 2.76, "RPBE": 2.87, "optB86b-vdW": 2.75}, "agreement": "r²SCAN, PBEsol, RPBE and optB86b-vdW put it from 2.75 to 3.05 eV, a spread of 10% of r²SCAN's value.", "in r²SCAN": {"form": "The guest is on a site of Ti, 0.05 Å from its centre. An atom of Ti (3.2 Å from the guest) lies off the sites, 2.09 Å from an atom of Ti.", "guest's nearest atoms' distances, Å": {"Si": [2.59, 2.59, 2.69, 2.75, 2.8], "Ti": [3.11, 3.11, 3.16, 3.16, 3.16, 3.18, 3.18, 3.19, 3.19, 3.2, 3.2]}, "guest's moment, μB": 0.0, "relaxation volume, Å³": 13.6, "atoms around the guest (x y z from it, Å)": "Si -0.37 2.57 0.08; Si -0.37 -2.57 0.08; Si 2.69 0.00 0.05; Si 1.12 0.00 -2.51; Si 1.08 0.00 2.58; Ti 1.89 2.16 -1.22; Ti 1.89 -2.16 -1.22; Ti 1.89 2.15 1.33; Ti 1.89 -2.15 1.33; Ti -2.00 0.00 -2.45; Ti -0.68 -1.83 -2.50; Ti -0.68 1.84 -2.50; Ti -0.91 -1.61 2.60; Ti -0.91 1.61 2.60; Ti -2.76 1.61 0.03; Ti -2.77 -1.61 0.03", "strain energy of the fixed cell, eV": 0.04}}}, "compared": {"Ti-rich": {"lowest of these sites": {"r²SCAN": "Ti site", "PBEsol": "Ti site", "RPBE": "Ti site", "optB86b-vdW": "Ti site"}, "each route's highest saddle over the guest on its lowest site, eV": {"as an interstitial": {"r²SCAN": 3.93, "PBEsol": 3.54, "RPBE": 3.74, "optB86b-vdW": 3.44}, "by Ti vacancies": {"r²SCAN": 6.06, "PBEsol": 6.08, "RPBE": 5.52, "optB86b-vdW": 5.85}}, "lowest of these routes": {"r²SCAN": "as an interstitial", "PBEsol": "as an interstitial", "RPBE": "as an interstitial", "optB86b-vdW": "as an interstitial"}}, "Si-rich": {"lowest of these sites": {"r²SCAN": "Ti site", "PBEsol": "Ti site", "RPBE": "Ti site", "optB86b-vdW": "Ti site"}, "each route's highest saddle over the guest on its lowest site, eV": {"as an interstitial": {"r²SCAN": 5.23, "PBEsol": 4.89, "RPBE": 4.94, "optB86b-vdW": 4.68}, "by Ti vacancies": {"r²SCAN": 4.76, "PBEsol": 4.74, "RPBE": 4.32, "optB86b-vdW": 4.61}}, "lowest of these routes": {"r²SCAN": "by Ti vacancies", "PBEsol": "by Ti vacancies", "RPBE": "by Ti vacancies", "optB86b-vdW": "by Ti vacancies"}}}, "run_times": ["r²SCAN relaxation of the perfect supercell, in our DFT code (144 atoms): 132 s on 16 vCPUs (AMD EPYC).", "r²SCAN single points at the full cutoff, on the fine mesh with a search for lower electronic states, and on the coarse mesh, in our DFT code, 15 runs (144 to 145 atoms): 1,320 to 8,604 s each on 32 vCPUs (AMD EPYC, Intel Xeon).", "single points in PBEsol, RPBE, optB86b-vdW, in our DFT code, 4 runs (144 to 145 atoms): 230 to 6,708 s each on 8 vCPUs (AMD EPYC, Intel Xeon).", "relaxations of a reference crystal or molecule in each functional, in our DFT code, 8 runs (1 to 16 atoms): 5 to 34 s each on 8 vCPUs (AMD EPYC).", "a search for single sites' forms with the learned potential PET-OMat-S 1.0, which only proposes structures, 2 runs (144 atoms): 59 to 278 s each on 4 vCPUs (AMD EPYC).", "r²SCAN relaxations of one site, in our DFT code, 2 runs (144 atoms): 409 to 771 s each on 8 vCPUs (AMD EPYC, Intel Xeon).", "a search for forms and paths with the learned potential PET-OMat-S 1.0, which only proposes structures, 2 runs (145 atoms): 1,892 to 2,600 s each on 8 vCPUs (AMD EPYC).", "a stretch of the search for the lowest path, which is many r²SCAN relaxations and elastic bands, in our DFT code, 8 runs (145 atoms): 7 to 5,146 s each on 16 vCPUs (AMD EPYC, Intel Xeon)."]}